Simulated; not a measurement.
{"formula": "US2I2", "space_group": "C2/m", "property": "magnetic ordering temperature, exchange couplings and magnons", "method": {"name": "r²SCAN+rVV10 fit to collinear orders' energies, with a classical Monte Carlo", "program": "The DFT code and UppASD 6.0.2", "known_error": "Our tests had too few crystals with such spins to give its error."}, "notes": ["These values belong to the calculated collinear order, which may well not be the real one, and another order would have others.", "The couplings are from the energies of collinear orders, with the relaxed crystal held. 11 runs were made, in cells of up to 20 atoms. The k-meshes have 30 to 63 points.", "The Curie–Weiss temperature is much rougher than an ordering temperature, and can have the wrong sign where couplings compete.", "With the same couplings, quantum spins S would have mean-field and Curie–Weiss temperatures (S + 1)/S times as large as these classical ones.", "The remaining notes are on the crystal's structure and ground state.", "A partly filled 5f shell has several states in r²SCAN, and a calculation can end in one that is up to 0.1 eV per atom above the lowest, with another gap and another ranking of the magnetic orders.", "The ground state's moments on uranium are the spins alone, without the orbital moments that spin–orbit coupling brings. The real moments on uranium, and their order, may be quite different, or they may vanish.", "r²SCAN puts the filled 5f levels of uranium too high and the empty ones too low, so the real gap may be much wider than r²SCAN's, as it was by 1.5 to 2 eV in our tests of three dioxides.", "r²SCAN+rVV10 can choose the wrong magnetic order, or give one to a crystal that really has none."], "caution": "Some of these results are doubtful; see the notes after them.", "values": {"neel_temperature_K": null}, "structure": {"cell": {"a": 7.605, "b": 12.923, "c": 7.604, "beta": 111.11}, "sites": [["U", "4g", 0, 0.1422, 0], ["S", "4i", 0.1219, 0, 0.2895], ["S", "4i", 0.2884, 0, 0.1272], ["I", "8j", 0.2422, 0.1894, 0.7465]], "relaxed_in": "r²SCAN+rVV10", "starting_structure": "a calculated one, made by putting other elements into a structure from the Materials Project or the Crystallography Open Database and relaxing it with the learned potential PET-OMat"}, "ground_state": {"method": "r²SCAN+rVV10", "program": "dft", "energy_above_hull_meV_per_atom": 0, "magnetic_order": "antiferromagnetic"}, "notes_on_the_results": {"notes": ["Those differ slightly, which adds to the error of any difference between the runs, and can by itself fail a check.", "Because of the f moments of U, none of the figures below is given as a value.", "They are fitted to E = −Σ J e·e over pairs of unit vectors, so a positive J favours parallel spins. There are 4 couplings, out to 7.6 Å, which take in those of longer bonds. Of the couplings, 1 is too small to tell from none, and taken as none. The fit misses the energies by 0.21 meV per spin, where those energies span 250 meV per spin. The spins are U 2.0 μB, by the orders' net moments. Spin–orbit coupling is left out, and the functional describes the f moments of U badly, so what follows may be far from the truth.", "The chief couplings in meV, each with the first atom's number of such neighbours and how their spins lie: U–U −124.6 (1 at 3.67 Å, opposed), +61.7 (2 at 4.71 Å, parallel), +30.6 (4 at 7.50 Å, opposed).", "All of one atom's couplings add up to: U +126 meV. In such a sum each counts as positive where it favours this order. In the model, parallel spins lie 2.3 meV per spin above this order, with the structure held.", "Cooled in UppASD, the model ends in a spiral or canted state, 30 meV per spin below this order. That gain is 32.1% of the cooled state's energy. In that state the U–U pairs at 4.71 Å that are parallel in this order have a mean cosine of +0.49, and the U–U pairs at 7.50 Å that are opposed in this order have a mean cosine of +0.50.", "In a classical Monte Carlo (UppASD) the cooled state orders at 183 K, against 716 K in mean field. That state isn't the collinear order that was calculated. In one direction its order has next to no stiffness, since its layers or chains are hardly coupled or since couplings cancel, and a lone layer or chain of such spins never quite orders. So the Monte Carlo's figure is only an estimate: the temperature at which the order spreads across the finite sample that was simulated, or across one of its layers. Whether and where the real crystal orders would depend on its anisotropy and on quantum fluctuations, which are left out. The Curie–Weiss temperature is +469 K for these classical spins.", "The remaining notes are on the crystal's structure and ground state.", "Against the structure on which the magnetic orders were first compared, the lowest one's relaxation strains the crystal by up to 2.0% and shifts atoms by up to 0.08 Å."]}, "run_times": {"this_property": ["r²SCAN+rVV10 single point, 9 runs (spin-polarised): from 22 s (20 atoms, 30 k-points) to 66 s (10 atoms, 63 k-points) on 16 vCPUs (Intel Xeon), summing to 5.4 min.", "r²SCAN+rVV10 single point, 2 runs (20 atoms, spin-polarised): 86 s (30 k-points) and 1.7 min (32 k-points) on 16 vCPUs (Intel Xeon).", "UppASD, classical Heisenberg Monte Carlo temperature scan with the model's ground state (4 spins and 14 couplings per cell, supercells of some thousands of spins): 81 s on 16 vCPUs (AMD EPYC).", "Together these used 2.6 vCPU-hours."]}}